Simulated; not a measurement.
{"material": "amorphous SiO₂/largely crystalline HfO₂ with an oxide layer of 75% Ti and 25% Ge", "family": "dipole layers between amorphous silica and largely crystalline hafnia", "design": {"dopant": "Ti", "codopant": "Ge", "share": 25}, "added_cations_1e14_per_cm2": {"Ge": 1.81, "Ti": 5.44}, "method": "Learned potentials made this structure. NEP89 quenched the two films, and PET-MAD relaxed them, and then, with every mass set to 25 u, melted the middle of the stack at 5000 K, held it at 3200 K for 4.5 ps, cooled it to 1400 K in 9 ps and then to 100 K, and relaxed it. r²SCAN at 500 eV (PAW, Γ point, dipole correction) then relaxed it for up to 12 steps, towards 0.12 eV/Å. Atoms tagged 0 stayed where the potentials put them, and those tagged 2 moved as one body. The undoped stacks' and crystalline oxides' values were calculated beforehand in the DFT code, with the same PAW files. A threshold shift is the vacuum step of a blank, which is the same stack with a layer of HfO₂, less this stack's.", "check_against_measurements": "This method missed its check: for six elements, differences between mean shifts were 0.32 V off, where 0.25 was allowed and predicting no change gives 0.44. That supports a large change's direction, and not its size. The other quantities are unchecked. No measured shift was compared for Ge. Measured with Ti alone, in other stacks: about +0.25 V for 1 nm of its oxide (Maeng et al., Applied Physics Letters 96, 082905, 2010).", "limits": "There is no silicon channel, gate metal or fixed charge, and the layer was put at the interface by hand. The potentials have no explicit long-range electrostatics. PET-MAD's energies favour large dipoles more than r²SCAN's do, so it probably exaggerates differences between layers. The slab's free faces can set its gap. The melt's height is fixed by an assumed volume for each oxide, which the added thickness mostly repeats.", "note": "This is one small glass. Its step scatters from glass to glass by 0.6 to 1.2 V, depending on the layer, so only the mean of many is a prediction. A state's shares are as the DFT code divides it among the atoms, and another division would give other shares.", "zero_of_the_shifts": "The blank only adds HfO₂ to HfO₂, which should shift nothing, yet its vacuum step lies 0.26 ± 0.05 V from that of the stack with no layer, for an unknown cause. So the zero of these shifts is unsure by about that much, and those from the blank were mostly more negative than the measured ones. This layer's mean shift is negative from the blank and positive from the stack with no layer, so the calculation doesn't show which way it moves a threshold.", "threshold_shift_of_all_cells_V": {"mean": -0.078, "standard_error": 0.054, "cells": 124, "mean_from_the_stack_with_no_layer": 0.187}, "r2SCAN": {"vacuum_step_hafnia_less_silica_eV": -1.963, "slab_gap_eV": 3.123, "highest_filled_state_shares": {"Si": 0.01, "O": 0.93, "Hf": 0.04, "Ti": 0.02, "Ge": 0.0}, "lowest_empty_state_shares": {"Si": 0.01, "O": 0.18, "Hf": 0.02, "Ti": 0.79, "Ge": 0.0}, "threshold_shift_V": 0.484, "largest_force_left_eV_per_angstrom": 0.082, "dopants": {"Ge": {"effective_coordination_number": 3.93, "oxygen_bond_angstrom": 1.75, "share_of_its_oxygens_on_Si": 0.5, "share_of_its_oxygens_on_Hf": 0.38}, "Ti": {"effective_coordination_number": 4.25, "oxygen_bond_angstrom": 1.862, "share_of_its_oxygens_on_Si": 0.32, "share_of_its_oxygens_on_Hf": 0.37}}, "Si_O_Si_bridges": 42, "oxygens_on_one_Si": 12, "O_O_bonds": 0}, "structure_from_the_learned_potentials": {"cell_angstrom": [10.5, 10.5, 29.0], "elements": "Si O Si O O O O O O Si O O Si O O O Si O O O Si O O O Si O O O O O Si O Si Si Si Si Si Si O O O O O Si Si O O O Si O O Si O Si Si O O Si O Si O O O O Si O O O O O Si O O Hf O O O O O O O O Hf Hf O Hf O O Hf O O O O O O O O O Hf Hf Hf Hf Hf Hf Hf O Hf O O O O O Hf Hf Hf Hf O O O Hf O O O Hf O O O Hf O O O O O Hf Hf O O O O Hf O Hf O O O O O Ti Ge Ti O O O O O O O O O Ge O Ti O O Ti O Ti Ti", "tags": "001010011000010001111111000001010000111000110110110101100110010001101110211221221112112121212112221212111221111211212211222211222212122112121221111111111111111111111111", "positions_angstrom": [[4.132, 8.754, 5.991], [2.688, 8.373, 5.289], [9.93, 9.868, 12.241], [7.721, 10.191, 6.352], [9.686, 9.571, 13.879], [3.812, 10.216, 6.599], [1.936, 1.716, 6.109], [4.214, 2.357, 10.341], [5.732, 9.29, 11.185], [5.612, 3.394, 6.703], [0.353, 2.418, 8.199], [10.269, 0.332, 6.705], [8.254, 7.881, 8.526], [9.621, 2.777, 10.376], [8.756, 3.938, 7.961], [3.432, 5.638, 8.409], [9.342, 2.672, 8.792], [1.68, 1.968, 10.635], [3.661, 8.532, 12.483], [7.764, 5.169, 11.488], [4.109, 8.989, 10.974], [6.666, 2.896, 10.878], [4.051, 7.634, 14.957], [1.436, 6.632, 10.188], [0.407, 1.832, 6.661], [3.043, 1.366, 8.379], [9.001, 9.326, 8.509], [4.945, 4.82, 6.279], [0.233, 7.231, 5.61], [0.534, 8.776, 11.693], [9.237, 6.753, 6.049], [3.639, 7.885, 9.855], [8.638, 3.799, 6.334], [2.546, 6.866, 9.034], [3.883, 5.871, 6.854], [1.753, 7.31, 6.136], [0.72, 7.116, 11.591], [7.012, 9.178, 12.211], [3.364, 10.383, 10.581], [9.83, 2.774, 5.834], [2.514, 5.866, 5.959], [5.71, 3.415, 8.307], [1.084, 0.437, 15.848], [1.997, 0.055, 17.133], [7.04, 8.724, 6.133], [7.296, 5.381, 16.269], [1.785, 8.821, 14.204], [8.46, 1.379, 8.315], [5.396, 3.318, 9.893], [10.4, 0.902, 12.111], [4.424, 7.41, 6.879], [8.133, 6.706, 11.369], [5.634, 8.903, 5.329], [6.444, 4.317, 11.702], [0.313, 2.352, 11.44], [9.16, 6.843, 7.672], [8.917, 5.226, 5.621], [3.017, 1.352, 9.994], [7.777, 7.325, 9.925], [3.354, 1.25, 6.81], [6.888, 8.104, 7.654], [9.699, 6.652, 11.495], [7.098, 3.296, 6.037], [4.581, 2.198, 6.299], [8.854, 0.055, 7.465], [4.663, 5.169, 15.999], [4.042, 10.234, 14.554], [1.863, 7.658, 7.756], [5.569, 10.151, 18.265], [0.504, 3.566, 12.491], [3.383, 8.823, 14.047], [8.114, 7.74, 5.386], [9.094, 1.455, 23.657], [6.728, 1.368, 18.424], [2.686, 4.93, 19.976], [6.284, 1.453, 23.707], [9.094, 4.957, 23.654], [7.987, 8.368, 20.108], [1.354, 3.204, 21.895], [3.85, 8.454, 23.658], [6.264, 0.707, 16.166], [0.03, 4.887, 19.898], [1.291, 8.105, 18.112], [10.389, 10.202, 23.283], [8.089, 3.04, 17.934], [4.055, 3.174, 19.513], [3.845, 1.46, 23.653], [5.229, 5.109, 19.488], [7.722, 1.455, 22.184], [5.298, 8.384, 19.95], [3.886, 6.703, 21.698], [2.594, 9.038, 16.914], [9.1, 8.456, 23.657], [8.148, 10.213, 18.273], [5.303, 1.479, 19.901], [3.842, 4.958, 23.658], [6.284, 4.953, 23.708], [3.879, 3.211, 21.698], [6.808, 4.762, 18.226], [5.139, 6.704, 23.284], [8.893, 6.847, 16.228], [2.473, 4.955, 22.182], [9.431, 3.097, 19.58], [9.325, 6.603, 19.668], [4.117, 6.82, 19.582], [6.605, 3.204, 21.894], [10.391, 6.704, 23.279], [6.849, 9.926, 13.651], [10.455, 8.308, 19.641], [7.962, 1.523, 20.059], [10.436, 8.377, 16.353], [9.131, 3.203, 21.7], [1.329, 4.783, 18.328], [4.071, 10.358, 19.614], [7.721, 4.955, 22.183], [6.807, 8.568, 18.471], [9.134, 10.203, 21.7], [1.035, 4.955, 23.705], [7.955, 4.862, 19.949], [9.631, 10.278, 19.646], [1.034, 1.453, 23.711], [6.291, 8.456, 23.709], [6.608, 10.203, 21.892], [5.134, 3.205, 23.281], [7.627, 8.497, 16.167], [2.855, 2.094, 15.296], [6.61, 6.706, 21.897], [5.142, 10.203, 23.282], [1.358, 10.205, 21.895], [3.884, 10.201, 21.701], [0.947, 10.197, 18.34], [9.134, 6.706, 21.697], [2.941, 3.629, 17.735], [2.477, 8.456, 22.184], [2.47, 1.455, 22.184], [2.848, 1.495, 20.043], [2.767, 6.52, 17.729], [1.36, 6.706, 21.89], [0.032, 6.371, 17.809], [10.385, 3.203, 23.284], [10.494, 1.502, 19.891], [7.726, 8.455, 22.185], [1.041, 8.453, 23.707], [5.241, 7.241, 17.707], [0.067, 3.352, 17.762], [5.049, 2.868, 15.358], [7.312, 7.581, 12.467], [7.562, 10.215, 15.337], [4.12, 6.769, 16.435], [6.377, 4.139, 15.035], [5.6, 3.098, 18.066], [3.39, 0.833, 17.466], [5.225, 4.77, 10.675], [8.95, 0.805, 15.807], [9.753, 5.918, 14.748], [8.442, 9.715, 11.585], [2.69, 8.417, 19.792], [2.01, 4.814, 15.174], [6.084, 4.389, 13.265], [0.455, 9.486, 15.08], [7.755, 3.087, 15.187], [4.355, 1.102, 15.679], [10.374, 3.306, 14.999], [7.955, 6.734, 18.176], [0.59, 4.844, 13.914], [1.284, 6.271, 12.848], [3.283, 3.738, 15.872], [9.318, 2.62, 16.129]]}, "structure_after_r2SCAN": {"cell_angstrom": [10.5, 10.5, 29.0], "elements": "Si O Si O O O O O O Si O O Si O O O Si O O O Si O O O Si O O O O O Si O Si Si Si Si Si Si O O O O O Si Si O O O Si O O Si O Si Si O O Si O Si O O O O Si O O O O O Si O O Hf O O O O O O O O Hf Hf O Hf O O Hf O O O O O O O O O Hf Hf Hf Hf Hf Hf Hf O Hf O O O O O Hf Hf Hf Hf O O O Hf O O O Hf O O O Hf O O O O O Hf Hf O O O O Hf O Hf O O O O O Ti Ge Ti O O O O O O O O O Ge O Ti O O Ti O Ti Ti", "tags": "001010011000010001111111000001010000111000110110110101100110010001101110211221221112112121212112221212111221111211212211222211222212122112121221111111111111111111111111", "positions_angstrom": [[4.132, 8.754, 5.991], [2.688, 8.373, 5.289], [9.896, 9.759, 12.094], [7.721, 10.191, 6.352], [9.61, 9.333, 13.681], [3.812, 10.216, 6.599], [1.936, 1.716, 6.109], [4.055, 2.519, 10.336], [5.741, 9.207, 11.06], [5.612, 3.394, 6.703], [0.353, 2.418, 8.199], [10.269, 0.332, 6.705], [8.254, 7.881, 8.526], [9.574, 2.73, 10.379], [8.756, 3.938, 7.961], [3.432, 5.638, 8.409], [9.342, 2.672, 8.792], [1.601, 1.794, 10.588], [3.632, 8.374, 12.319], [7.815, 5.078, 11.492], [4.121, 8.965, 10.879], [6.556, 2.862, 10.86], [3.927, 7.264, 14.705], [1.451, 6.566, 10.17], [0.407, 1.832, 6.661], [3.043, 1.366, 8.379], [9.001, 9.326, 8.509], [4.945, 4.82, 6.279], [0.233, 7.231, 5.61], [0.557, 8.73, 11.548], [9.237, 6.753, 6.049], [3.627, 7.918, 9.748], [8.638, 3.799, 6.334], [2.546, 6.866, 9.034], [3.883, 5.871, 6.854], [1.753, 7.31, 6.136], [0.732, 7.063, 11.547], [7.011, 9.091, 12.071], [3.467, 10.42, 10.577], [9.83, 2.774, 5.834], [2.514, 5.866, 5.959], [5.71, 3.415, 8.307], [1.011, 0.176, 15.63], [1.88, -0.227, 16.929], [7.04, 8.724, 6.133], [7.223, 5.027, 16.003], [1.72, 8.58, 14.039], [8.46, 1.379, 8.315], [5.322, 3.358, 9.86], [10.317, 0.814, 12.086], [4.424, 7.41, 6.879], [8.142, 6.626, 11.336], [5.634, 8.903, 5.329], [6.429, 4.317, 11.62], [0.268, 2.228, 11.386], [9.16, 6.843, 7.672], [8.917, 5.226, 5.621], [3.011, 1.352, 9.98], [7.789, 7.242, 9.895], [3.354, 1.25, 6.81], [6.888, 8.104, 7.654], [9.702, 6.627, 11.507], [7.098, 3.296, 6.037], [4.581, 2.198, 6.299], [8.854, 0.055, 7.465], [4.573, 4.818, 15.845], [4.027, 9.885, 14.449], [1.863, 7.658, 7.756], [5.384, 9.799, 17.943], [0.557, 3.462, 12.384], [3.31, 8.535, 13.882], [8.114, 7.74, 5.386], [8.872, 1.089, 23.339], [6.536, 1.036, 18.12], [2.468, 4.543, 19.662], [6.063, 1.086, 23.39], [8.873, 4.591, 23.337], [7.78, 8.025, 19.804], [1.133, 2.838, 21.578], [3.628, 8.087, 23.34], [6.187, 0.511, 15.978], [-0.174, 4.549, 19.575], [1.13, 7.79, 17.856], [10.167, 9.836, 22.966], [7.886, 2.728, 17.611], [3.837, 2.802, 19.206], [3.623, 1.094, 23.335], [5.02, 4.762, 19.209], [7.5, 1.088, 21.867], [5.094, 8.058, 19.653], [3.664, 6.337, 21.381], [2.506, 8.761, 16.754], [8.878, 8.089, 23.34], [7.976, 9.87, 17.945], [5.105, 1.108, 19.598], [3.62, 4.591, 23.341], [6.062, 4.587, 23.391], [3.658, 2.845, 21.381], [6.595, 4.443, 17.942], [4.917, 6.338, 22.966], [8.742, 6.584, 15.963], [2.251, 4.589, 21.865], [9.23, 2.758, 19.27], [9.141, 6.261, 19.361], [3.938, 6.478, 19.298], [6.383, 2.838, 21.577], [10.17, 6.338, 22.962], [6.828, 9.877, 13.48], [10.247, 7.978, 19.335], [7.778, 1.165, 19.744], [10.309, 8.11, 16.116], [8.909, 2.837, 21.383], [1.141, 4.442, 18.004], [3.9, 9.999, 19.308], [7.5, 4.588, 21.866], [6.624, 8.233, 18.168], [8.912, 9.836, 21.382], [0.813, 4.589, 23.388], [7.743, 4.524, 19.642], [9.438, 9.954, 19.344], [0.812, 1.087, 23.394], [6.069, 8.089, 23.392], [6.386, 9.837, 21.574], [4.912, 2.838, 22.964], [7.486, 8.215, 15.883], [2.777, 1.798, 14.959], [6.388, 6.339, 21.58], [4.92, 9.836, 22.965], [1.136, 9.838, 21.578], [3.662, 9.835, 21.383], [0.804, 9.886, 18.104], [8.912, 6.34, 21.38], [2.753, 3.279, 17.424], [2.255, 8.089, 21.866], [2.249, 1.089, 21.867], [2.644, 1.129, 19.739], [2.608, 6.197, 17.454], [1.139, 6.34, 21.572], [-0.13, 6.054, 17.503], [10.163, 2.837, 22.966], [10.299, 1.179, 19.602], [7.504, 8.088, 21.868], [0.819, 8.087, 23.389], [5.104, 6.885, 17.434], [-0.125, 3.01, 17.476], [4.949, 2.575, 15.077], [7.285, 7.505, 12.404], [7.494, 10.0, 15.181], [3.955, 6.412, 16.188], [6.294, 3.841, 14.798], [5.402, 2.759, 17.797], [3.258, 0.592, 17.222], [5.279, 4.852, 10.566], [8.914, 0.555, 15.603], [9.625, 5.733, 14.466], [8.426, 9.605, 11.408], [2.473, 8.021, 19.551], [1.928, 4.631, 15.055], [5.928, 4.414, 13.14], [0.364, 9.233, 14.878], [7.661, 2.758, 14.77], [4.266, 0.829, 15.464], [10.274, 3.161, 14.802], [7.78, 6.415, 17.879], [0.539, 4.725, 13.752], [1.3, 6.183, 12.784], [3.176, 3.434, 15.595], [9.172, 2.397, 15.842]]}, "run_times": ["melt and quench of 2 cells with the learned potential PET-MAD, 64 runs (168 atoms): 2,078 to 5,121 s each on 4 vCPUs (AMD EPYC, Intel Xeon).", "r²SCAN relaxation, 128 runs (168 atoms): 101 to 669 s each on 16 vCPUs (AMD EPYC, Intel Xeon).", "HSE06 single point, 4 runs (168 atoms): 376 to 597 s each on 16 vCPUs (AMD EPYC)."]}